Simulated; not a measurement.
{"formula": "Li3TmSc2Se6", "space_group": "C2/m", "property": "effective masses", "method": {"name": "r²SCAN without spin–orbit coupling or phonons, as the bare bands' conductivity masses, averaged over each edge's carriers at 300 K", "program": "Our DFT code and BoltzTraP2 26.3.1", "known_error": "We have no test with 4f electrons in the core, and in our tests against HSE06 with spin–orbit coupling, r²SCAN's mean masses were 8% off for the electrons of 12 semiconductors and 13% off for the holes of nine, which were mostly too light."}, "notes": ["A carrier's mass is the harmonic mean over directions.", "The distance to the next band is the least at one k-point, among the states within 0.1 eV of the edge.", "Real 4f levels, which are left out, can lie within the gap, and then take the place of a band edge.", "Coordinates of k are in the reciprocal axes of the conventional cell.", "The remaining notes are on the crystal's structure and ground state.", "Tm is calculated as trivalent, with its 4f electrons held in the core, so their moment and levels are left out. Its PAW file is pslibrary's, regenerated with an added f projector that was set by agreement with VASP.", "Tm's empty 4f level may really lie below the conduction band, and narrow the gap.", "The gap in r²SCAN is typically 20 to 30% too narrow, by our tests."], "values": {"electron_mass_mₑ": 0.59, "electron_masses_by_direction_mₑ": {"along b": 0.5, "at 6° from a": 0.54, "at 6° from the normal to the ab plane": 0.79}, "electron_density_of_states_mass_mₑ": 1.4, "effective_density_of_conduction_states_at_300_K_per_cm3": 4e+19, "conduction_bottom_at": "zone-boundary point k = (0, 1, 0)", "distance_to_the_next_conduction_band_eV": 0.3, "hole_mass_mₑ": 0.7, "hole_masses_by_direction_mₑ": {"along b": 0.58, "along a": 0.58, "normal to the ab plane": 1.2}, "hole_density_of_states_mass_mₑ": 1.8, "effective_density_of_valence_states_at_300_K_per_cm3": 5.8e+19, "valence_top_at": "Γ", "distance_to_the_next_valence_band_eV": 0.0}, "structure": {"cell": {"a": 6.769, "b": 11.725, "c": 6.807, "beta": 109.36}, "sites": [["Li", "2a", 0, 0, 0], ["Li", "4g", 0, 0.3327, 0], ["Tm", "2d", 0, 0.5, 0.5], ["Sc", "4h", 0, 0.1667, 0.5], ["Se", "4i", 0.2394, 0, 0.7444], ["Se", "8j", 0.2478, 0.171, 0.2568]], "relaxed_in": "r²SCAN", "starting_structure": "a calculated one from the Alexandria database"}, "ground_state": {"method": "r²SCAN", "program": "our DFT code", "energy_above_hull_meV_per_atom": 3, "magnetic_order_without_4f_moments": "none"}, "notes_on_the_results": {"notes": ["Two bands meet at the valence top, to within 5 meV.", "The interpolation failed our checks on a uniform k-mesh of 216 points, so these masses are from one of 576, with any finer points near the band edges."]}, "run_times": {"this_property": ["Our DFT code, r²SCAN single point with band energies, 11 runs (12 atoms, 36 k-points): from 10 s (bands at 165 k-points) to 39 s (bands at 783 k-points) on 16 vCPUs, summing to 3.6 min.", "BoltzTraP2, band interpolation and Boltzmann transport (12 atoms, 6 bands, 586 irreducible k-points): 5 s on 4 vCPUs (Intel Xeon).", "BoltzTraP2, band interpolation and Boltzmann transport (12 atoms, 6 bands, 2,241 irreducible k-points): 2.3 min on 32 vCPUs (AMD EPYC).", "Together these used 2.2 vCPU-hours."]}}